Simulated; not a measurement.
{"formula": "Ta2RhAl3", "space_group": "P6_3/mmc", "property": "optical response and colour of a metal", "method": {"name": "r²SCAN", "program": "dft", "known_error": "In our tests on 21 metals, its reflectance near 633 nm missed the measured one by 4 percentage points in the median, but by 19 to 28 in copper, TiN and AuAl₂, and in an earlier test by 38 in VN."}, "notes": ["The spectrum is that of independent particles, without local fields or spin–orbit coupling. The free electrons' damping isn't calculated, but taken as 0.1 eV. The transitions between bands are smeared by 0.1 eV, and their lifetimes, which would smooth peaks and dips, are left out.", "A reflectance is a flat surface's at normal incidence, and the colour is that of its mirror reflection in daylight. They and ε are means over polarisations. The film is free-standing and has that mean ε, and the sunlight is AM1.5G. The sphere is far smaller than the wavelength, and a value for a range is a mean over photon energy.", "The lowest plasmon is taken as the first energy at which ε₁ rises through zero with an ε₂ under 2, or under 5 if that zero is sharp. The strongest peak of energy loss can lie far higher. Over 8 eV ε₁ often grazes zero, so the plasmon can be many eV wide, and another zero could have counted. Its energy hasn't been tested against measurement."], "structure": {"cell": {"a": 5.148, "c": 7.953}, "sites": [["Ta", "4f", "1/3", "2/3", 0.0705], ["Rh", "2a", 0, 0, 0], ["Al", "6h", 0.8304, 0.6608, 0.25]], "relaxed_in": "r²SCAN", "starting_structure": "a calculated one from the Alexandria database"}, "values": {"unscreened_plasma_energy_of_free_electrons_eV": 3.31, "least_unscreened_plasma_energy_over_polarisations_eV": 2.87, "polarisation_of_plasmon_and_onset": "along c", "lowest_plasmon_eV": 19.26, "interband_onset_eV": null, "reflectance_percent": {"450 nm": 50, "550 nm": 48, "633 nm": 51, "650 nm": 52}, "permittivity_at_633_nm": {"ε1": 1.7, "ε2": 18}, "interband_ε2": {"0.5 eV": 47, "0.75 eV": 37, "1 eV": 36, "1.25 eV": 34, "1.5 eV": 28, "2 eV": 18, "3 eV": 16, "5 eV": 8.4}, "colour_CIELAB": {"L*": 75, "a*": 2, "b*": -1, "C*": 2}, "sunlight_absorbed_by_an_opaque_piece_percent": 44, "daylight_through_a_10_nm_film_percent": 25, "width_of_hyperbolic_range_eV": 0.0, "absorption_of_a_small_sphere_in_water_um2_per_um3": {"400 to 700 nm": 14, "700 to 1350 nm": 4.7}, "mean_interband_ε2_from_800_to_2500_nm": 36}, "ground_state": {"method": "r²SCAN", "program": "dft", "energy_above_hull_meV_per_atom": 0, "magnetic_order": "none"}, "notes_on_the_results": {"notes": ["The DFT code found the electrons' ground state again for the spectrum, with its own PAW datasets, at the structure that an earlier build had relaxed. The spectrum's ε₁ includes, at each photon energy, the part from the empty bands above those that are summed, and from the atoms' cores where their datasets allow that.", "The free electrons' plasma energy is 3.31 eV (2.9 across c and 4.1 along c). The plasmon is given for light polarised along c, where the crystal conducts best. That polarisation's ε₁ first rises through zero at 1.00 eV, but with an ε₂ of 33 that is too damped to count as a plasmon. The lowest zero that is sharp, or has little loss, is the plasmon at 19.26 eV.", "Up to 8 eV, the mean ε₂ of the transitions between bands has a local peak of 9.9 at 6.0 eV. For light polarised along c, the ε₂ of the transitions between bands is already over 1 at 0.3 eV, the lowest energy that is looked at, so no onset is given. A clear window, in which it stays under 1 just above the plasmon, is looked for only where the plasmon lies under 5 eV.", "At 633 nm, by axis, ε is −0.11 + 16i across c and 5.2 + 23i along c. Depending on the polarisation, it reflects 50% across c and 52% along c, a contrast of 2 points.", "The absorption of a small sphere of it in water has no strong, clear peak between 0.5 and 5 eV, but rises to 53 μm² per μm³ by 5 eV. The sphere's plasmon needs ε₁ near −3.5 and a small ε₂.", "From 6.67 eV to 7.48 eV, ε₁ is negative for one polarisation and positive for another, and that is the widest of several such stretches. But to count as hyperbolic it has to be larger in size than ε₂ in both, and no such range is 0.05 eV wide. Within that stretch it comes nearest at 7.32 eV, where ε is 1.1 + 9.0i across c and −1.8 + 8.0i along c."]}, "run_times": {"this_property": ["r²SCAN single point with independent-particle optics (12 atoms, 486 k-points, 88 empty bands, k·p interpolation between the k-points): 26 s on 16 vCPUs (Intel Xeon)."]}}